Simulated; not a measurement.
{"series": "BHOH*, on the clean faces of conductors", "what_changes": "the face", "about": "These values are gathered from the members' own records, and the series may have further members that aren't given here. A pair of members is compared in the methods that have both. The methods disagree on it if two put it in opposite orders, each by more than any stated margin, and it's otherwise too close to tell if one is within that margin. Signs are counted likewise. A percentage is null where the mean size is within the margin. Agreement between methods doesn't show that they're right.", "quantities": [{"quantity": "the energy of BH3(g) + H2O(g) → BHOH* + 1.5 H2(g), in eV", "methods_and_checks": ["Plane-wave PAW DFT. rev-vdW-DF2 made the structures and vibrations, from starts that learned potentials proposed, and r²SCAN+rVV10, optB88-vdW and RPBE are single points on those structures. optB88-vdW is close kin to rev-vdW-DF2, so their agreement shows little, and RPBE has no dispersion, so it binds large fragments too weakly. A star marks what is adsorbed. Each fragment is alone in its cell on a clean face, where a film that grows is crowded and rough. Energies are electronic, with no zero-point energy unless they say so. Against 9 binding energies of H, O and small molecules on Ru, Rh and Ir, derived from measurements, the mean absolute error was 0.33 eV (29% of the mean size) in rev-vdW-DF2, 0.49 (43%) in r²SCAN+rVV10, 0.33 (29%) in optB88-vdW and 0.29 (25%) in RPBE. In rev-vdW-DF2, all of them were too strong. RPBE's error is mostly that of NH₃ and two alkanes, which it binds too weakly or not at all. In rev-vdW-DF2, 7 differences between them of over 0.2 eV (0.61 on average) were 25% off, and 100% had the right sign. So rev-vdW-DF2 missed our pass mark (0.2 eV and 25%, with differences under 50% off and 85% right in sign). Trends between faces are barely tested. No measured case had a halogen, a precursor or a large ligand, or was on Mo or a compound."], "members": [{"member": "Mo(110)", "rev-vdW-DF2": -2.96, "r²SCAN+rVV10": -3.11, "optB88-vdW": -2.86, "RPBE": -2.38}, {"member": "Mo(111)", "rev-vdW-DF2": -2.99, "r²SCAN+rVV10": -3.22, "optB88-vdW": -2.85, "RPBE": -2.26}, {"member": "Mo(321)", "rev-vdW-DF2": -3.3, "r²SCAN+rVV10": -3.53, "optB88-vdW": -3.15, "RPBE": -2.55}, {"member": "Ru(0001)", "rev-vdW-DF2": -3.16, "r²SCAN+rVV10": -3.38, "optB88-vdW": -3.02, "RPBE": -2.5}, {"member": "W(110)", "rev-vdW-DF2": -3.16, "r²SCAN+rVV10": -3.41, "optB88-vdW": -3.03, "RPBE": -2.62}], "agreement": {"margin": 0.05, "all methods but RPBE": {"on_each_member's_sign": {"agree": 5, "disagree": 0}, "on_each_pair's_order": {"agree": 8, "disagree": 0, "too_close_to_tell": 2}}, "all methods": {"on_each_member's_sign": {"agree": 5, "disagree": 0}, "on_each_pair's_order": {"agree": 6, "disagree": 2, "too_close_to_tell": 2}}, "r²SCAN+rVV10 against rev-vdW-DF2": {"on_each_member's_sign": {"agree": 5, "disagree": 0}, "on_each_pair's_order": {"agree": 8, "disagree": 0, "too_close_to_tell": 2}, "mean_difference": -0.216, "mean_absolute_difference_as_percent_of_the_mean_size": 6.9, "mean_absolute_difference_in_changes_between_members_as_percent_of_their_mean_size": 24.7}, "optB88-vdW against rev-vdW-DF2": {"on_each_member's_sign": {"agree": 5, "disagree": 0}, "on_each_pair's_order": {"agree": 8, "disagree": 0, "too_close_to_tell": 2}, "mean_difference": 0.132, "mean_absolute_difference_as_percent_of_the_mean_size": 4.2, "mean_absolute_difference_in_changes_between_members_as_percent_of_their_mean_size": 12.9}, "RPBE against rev-vdW-DF2": {"on_each_member's_sign": {"agree": 5, "disagree": 0}, "on_each_pair's_order": {"agree": 6, "disagree": 1, "too_close_to_tell": 3}, "mean_difference": 0.652, "mean_absolute_difference_as_percent_of_the_mean_size": 20.9, "mean_absolute_difference_in_changes_between_members_as_percent_of_their_mean_size": 67.1}}}]}